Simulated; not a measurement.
{"molecule": "IrI(CO)3", "what": "The cross section and rate for the ionisation of tricarbonyliodoiridium by electrons, with its polarisability, in the gas", "formula": "C3IIrO3", "ligands": {"CO": "carbonyl"}, "about": "Each species is calculated as one molecule in vacuum, in its lowest form found. Molecules are chosen to fill series, and some have never been made.", "series": ["The ions of MI(CO)3, in the gas", "The ions of Ir(CO)3X, in the gas", "The ions of IrI(CO)ₙ, in the gas"], "method": {"structure": "The lowest form found of the neutral, a singlet, from starts that the learned potential OrbMol-v2 proposed. It was relaxed in ωB97X-D3(BJ), in PySCF.", "cross_section": "The binary-encounter-Bethe (BEB) model of Kim and Rudd (Phys. Rev. A 50, 3954), a formula with no fitted constant, on the binding and kinetic energies of Hartree–Fock orbitals from PySCF 2.15.1. Those are in def2-TZVP. The level with the largest share (93%) of the orbital that ωB97X-D3(BJ)'s ion lacks is moved to ωB97M-V's vertical ionisation energy, as is any that lies above that, and the others keep Hartree–Fock's energies, which are often too deep. The rates depend strongly on those levels, so they're rougher than the peak. It's the total over all the ions that a collision gives, but leaves out excitation followed by autoionisation. Orbitals of like energies are listed together. Atoms beyond Ne have that basis uncontracted, and SBKJC core potentials, after Huo and Kim (Chem. Phys. Lett. 319, 576). Ionisation from those cores is left out.", "on_G₀W₀'s_levels": "The same sum, on ωB97X-D3(BJ)'s orbitals in that basis, with their binding energies from PySCF's G₀W₀ (density-fitted, by analytic continuation), and with no level moved. Each estimates a band of the photoelectron spectrum, without spin–orbit coupling, though beyond about 20 eV a real band often breaks up into satellites. Levels that DFT puts deeper than 40 eV only keep DFT's energies, and are marked so. A level's make-up is Löwdin's, in the free atoms' orbitals.", "dipole_and_polarisability": "ωB97M-V without its VV10 term, in PySCF, with all electrons in x2c-TZVPPall and diffuse functions. The polarisability is the electronic part alone, from the dipole in small static fields."}, "checks_against_measurements": ["On 1 measured peak cross section of a transition metal's compound, BEB on Hartree–Fock's levels is off by 0.30 Å² (2.0%), but that is too few to judge. BEB on G₀W₀'s levels is off by 9.7%.", "The rates, and the cross sections away from the peak, aren't checked.", "On 23 measured first photoelectron bands of transition metals' compounds (mostly closed shells), G₀W₀ is off by a mean of 0.25 eV (2.6%) and at most 0.7 eV, which passes the limit of 5% that was set beforehand. Their deeper levels aren't checked.", "On 16 measured polarisabilities (of hydrides, halides, three metallocenes and OsO4), ωB97M-V is off by a mean of 0.31 Å³ (3.6%), which passes the limit of 6% that was set beforehand, as do its trends. It had no case like this one, so this counts as unchecked."], "vertical_ionisation_energy_eV": {"ωB97M-V": 8.64, "PBE0-D3(BJ)": 8.66, "r²SCAN-D4": 8.65, "B2GP-PLYP-D3(BJ)": 8.68, "CCSD(T)": 8.65}, "Hartree–Fock_orbitals_[binding_eV,kinetic_eV,electrons]": [[9.3, 20.4, 2, "moved to the ionisation energy"], [9.4, 17.9, 2], [10.6, 45.4, 2], [11.3, 24.3, 2], [11.9, 55.3, 2], [12.1, 47.8, 2], [13.2, 52.9, 2], [17.7, 52.6, 2], [18.4, 52.8, 8], [18.9, 50.6, 4], [19.4, 53.1, 2], [20.8, 55.4, 2], [22.8, 62.0, 2], [22.9, 71.4, 2], [23.2, 39.9, 2], [24.3, 36.0, 2], [42.2, 78.1, 6], [67.5, 59.8, 6], [114.9, 45.6, 2], [310.9, 436.1, 6], [563.1, 794.4, 6]], "BEB_cross_section_Å²": {"10 eV": 0.461, "12 eV": 1.59, "15 eV": 3.83, "20 eV": 6.96, "30 eV": 12.2, "50 eV": 16.5, "70 eV": 17.5, "100 eV": 17.2, "200 eV": 14.0, "500 eV": 8.45, "1000 eV": 5.19}, "its_peak": {"eV": 77, "Å²": 17.6}, "BEB_rate_coefficient_for_Maxwellian_electrons_m³_per_s": {"kT = 2 eV": {"value": 7.8e-16, "with_the_methods'_highest_and_lowest_ionisation_energies": [7.7e-16, 7.8e-16]}, "kT = 3 eV": {"value": 5.1e-15, "with_the_methods'_highest_and_lowest_ionisation_energies": [5.1e-15, 5.1e-15]}, "kT = 5 eV": {"value": 2.8e-14, "with_the_methods'_highest_and_lowest_ionisation_energies": [2.8e-14, 2.8e-14]}, "kT = 10 eV": {"value": 1.3e-13, "with_the_methods'_highest_and_lowest_ionisation_energies": [1.3e-13, 1.3e-13]}}, "on_G₀W₀'s_levels": {"G₀W₀_levels_[binding_eV,kinetic_eV,electrons,make-up]": [[8.8, 25.0, 2, "74% I 5p"], [9.0, 19.3, 2, "90% I 5p"], [9.0, 48.5, 2, "78% Ir 5d"], [10.3, 55.7, 2, "81% Ir 5d"], [10.5, 44.4, 2, "67% Ir 5d, 22% I 5p"], [10.7, 22.8, 2, "72% I 5p"], [11.6, 53.5, 2, "64% Ir 5d, 25% O 2p"], [15.5, 53.1, 2, "35% C 2s, 28% C 2p"], [16.5, 53.1, 4, "61% O 2p, 32% C 2p"], [17.0, 54.8, 8, "59% O 2p, 26% C 2p"], [17.3, 49.0, 2, "53% O 2p, 35% C 2p"], [18.1, 62.6, 2, "52% O 2p"], [19.6, 63.5, 2, "35% O 2p, 27% C 2s"], [19.9, 71.4, 2, "55% O 2p, 21% O 2s"], [20.2, 49.1, 2, "26% C 2s"], [20.8, 16.8, 2, "71% I 5s"], [35.4, 78.8, 2, "57% O 2s"], [36.1, 79.6, 4, "57% O 2s"], [59.7, 60.7, 2, "100% Ir 5p", "DFT's"], [61.0, 60.2, 4, "98% Ir 5p", "DFT's"], [103.7, 46.7, 2, "95% Ir 5s", "DFT's"], [284.2, 435.3, 6, "99% C 1s", "DFT's"], [526.3, 793.7, 6, "100% O 1s", "DFT's"]], "BEB_cross_section_Å²": {"10 eV": 0.607, "12 eV": 2.24, "15 eV": 4.81, "20 eV": 8.73, "30 eV": 14.8, "50 eV": 19.5, "70 eV": 20.5, "100 eV": 20.0, "200 eV": 16.1, "500 eV": 9.61, "1000 eV": 5.87}, "its_peak": {"eV": 74, "Å²": 20.5}, "BEB_rate_coefficient_for_Maxwellian_electrons_m³_per_s": {"kT = 2 eV": 1e-15, "kT = 3 eV": 6.6e-15, "kT = 5 eV": 3.5e-14, "kT = 10 eV": 1.6e-13}, "agreement": "Its first level, at 8.81 eV, is 1% below ωB97M-V's vertical ionisation energy without its spin–orbit shift. Its peak is 17% above that on Hartree–Fock's levels, and its rate at kT = 3 eV is 28% above theirs."}, "in_ωB97M-V": {"dipole_moment_D": 2.4, "mean_polarisability_Å³": 17.8}, "atoms_in_ωB97X-D3(BJ)_Å": "Ir 0.000 0.000 0.000; I -1.508 -1.177 -1.781; C -1.525 -0.087 1.200; O -2.423 -0.144 1.880; C 1.082 0.840 1.277; O 1.740 1.349 2.054; C 1.405 0.001 -1.341; O 2.207 -0.007 -2.135", "run_times": ["ωB97X-D3(BJ) relaxations of a neutral species, with its vibrations, and its single points in four functionals and with spin–orbit coupling, and its ions at that structure, its Hartree–Fock orbitals and its dipole in small fields, in PySCF (8 atoms): 3,052 s on 8 vCPUs (Intel Xeon).", "ωB97X-D3(BJ) single points of a neutral and its cation, with the neutral's Hartree–Fock orbitals and G0W0 levels, in PySCF (8 atoms): 119 s on 8 vCPUs (AMD EPYC)."]}